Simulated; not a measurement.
{"formula": "LaPtSi3", "space_group": "I4mm", "property": "plasma frequency and Fermi velocity", "method": {"name": "r²SCAN", "program": "The DFT code and BoltzTraP2 26.3.1", "known_error": "In our tests on 28 metals, its plasma frequencies missed the measured ones by 13% in the median and were mostly too high, most of all in the magnets Fe and FeSn, at 1.7 and 2.6 times the measured."}, "notes": ["BoltzTraP2 interpolated the bands from 210 irreducible k-points. The sums over the Fermi surface are at 300 K, without spin–orbit coupling. The plasma frequency is Drude's, unscreened. All electrons are taken to have one mean free path λ, which isn't calculated. Correlations that make electrons heavier are left out."], "structure": {"cell": {"a": 4.357, "c": 9.681}, "sites": [["La", "2a", 0, 0, 0], ["Pt", "2a", 0, 0, 0.3495], ["Si", "2a", 0, 0, 0.6014], ["Si", "4b", 0, 0.5, 0.2383]], "relaxed_in": "r²SCAN", "starting_structure": "a calculated one from the Alexandria database"}, "values": {"plasma_frequency_eV": 4.51, "rms_fermi_velocity_1e5_m_per_s": 7.47, "resistivity_times_mean_free_path_1e-16_ohm_m2": 19.6, "lowest_plasma_frequency_eV": 2.75, "highest_plasma_frequency_eV": 5.17, "resistivity_times_mean_free_path_along_best_axis_1e-16_ohm_m2": 15.5, "resistivity_times_mean_free_path_along_worst_axis_1e-16_ohm_m2": 41.4}, "ground_state": {"method": "r²SCAN", "program": "dft", "energy_above_hull_meV_per_atom": 0, "magnetic_order": "none"}, "notes_on_the_results": {"notes": ["The plasma frequency is 5.17 eV in the ab plane and 2.75 along c, with a root mean square of 4.51. On their own k-mesh, these sums have 0.26 states per eV and atom at the Fermi level.", "The resistivity times λ is 15.5 × 10⁻¹⁶ Ω m² in the ab plane and 41.4 along c, with a harmonic mean of 19.6."]}, "run_times": {"this_property": ["r²SCAN single point with band energies, 3 runs (5 atoms, 512 k-points): from 14 s (bands at 89 k-points) to 22 s (bands at 320 k-points) on 4 vCPUs (AMD EPYC), summing to 52 s.", "BoltzTraP2, band interpolation and Boltzmann transport, 2 runs (5 atoms, 3 bands): 8 s (89 irreducible k-points) and 9 s (210 irreducible k-points) on 4 vCPUs (Intel Xeon).", "Together these used 4.6 vCPU-minutes."]}}